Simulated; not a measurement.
{"formula": "Ba4CaS5", "space_group": "R-3m", "property": "orbital make-up of the electronic states", "method": {"name": "r²SCAN+rVV10, with Löwdin's projections of the states", "program": "our DFT code", "known_error": "In our tests on 61 crystals, our DFT code and VASP agreed within 0.05 eV on a centre and 1 point on a share nine times in ten, but another choice of orbitals often changes a share by 10 to 60% of itself, and typically moves a centre by 0.1 eV, or by 0.3 for an early metal's d and 0.7 for a metal's p."}, "notes": ["Our DFT code projects the states on free atoms' orbitals, made orthogonal by Löwdin's method, and our own script averages over energy, so counts and shares are approximate.", "A shell's centre is the mean energy of the middle 80% of its filled states, over all its element's atoms, and its marks are the means around their 10% and 90% points. Its count includes its share of the bonds, so a formally empty shell has one too.", "Energies are from the valence-band top, and states are counted down to −17 eV. A shell may have gaps between its marks, so its centre is a mean and needn't be a level. Weight in a distant band can pull a mark far out, and the centre too.", "The shares of the highest filled and the lowest empty state are means over any states that are degenerate with them. Those within 0.3 eV can differ, since a flatter band nearby can outweigh that state.", "The rest of the states lies in shells that aren't named, such as most elements' outer s, or in no orbital, as between the atoms. Most metals' empty p shells aren't projected on, so their neighbours' counts and shares take in part of that weight.", "The empty d shells of Ba and Ca are projected on for the shares, and not for the counts.", "The d shells of Ba and Ca are wide enough to take in part of the neighbours' states, so their weight in the filled states can be too high.", "These states are calculated without spin–orbit coupling, which would split Ba 5p.", "The remaining notes are on the crystal's structure and ground state.", "The gap in r²SCAN+rVV10 is typically 20 to 30% too narrow, by our tests."], "values": {"filled_shells": {"Ba 5p": {"electrons_per_atom": 6.0, "centre_eV": -11.57, "lower_mark_eV": -12.3, "upper_mark_eV": -10.3}, "S 3p": {"electrons_per_atom": 5.5, "centre_eV": -0.92, "lower_mark_eV": -1.7, "upper_mark_eV": -0.4}}, "shares_within_0.3_eV_of_the_valence_band_top_percent": {"S 3p": 90, "Ba 5d": 6, "Ca 3d": 1, "the rest": 4}, "shares_within_0.3_eV_of_the_conduction_band_bottom_percent": {"Ba 5d": 88, "Ca 3d": 6, "S 3p": 3, "the rest": 3}, "shares_of_the_highest_filled_state_percent": {"S 3p": 96, "the rest": 4}, "shares_of_the_lowest_empty_state_percent": {"Ba 5d": 89, "Ca 3d": 8, "S 3p": 1, "the rest": 2}}, "structure": {"cell": {"a": 4.413, "c": 54.338}, "sites": [["Ba", "6c", 0, 0, 0.2014], ["Ba", "6c", 0, 0, 0.3959], ["Ca", "3a", 0, 0, 0], ["S", "3b", 0, 0, 0.5], ["S", "6c", 0, 0, 0.0973], ["S", "6c", 0, 0, 0.3054]], "relaxed_in": "r²SCAN+rVV10", "starting_structure": "a calculated one from the Alexandria database"}, "ground_state": {"method": "r²SCAN+rVV10", "program": "our DFT code", "energy_above_hull_meV_per_atom": 33, "magnetic_order": "none"}, "notes_on_the_results": {"notes": ["The highest energy at which Ba 5p holds most of the states is −11.31 eV, and the next band begins 0.35 eV above that."]}, "run_times": {"this_property": ["Our DFT code, r²SCAN+rVV10 single point with density of states, 2 runs (10 atoms, 7×7×7 k-mesh, 15×15×15 k-mesh for the density of states): 35 to 46 s each on 16 vCPUs (AMD EPYC).", "Of these, the runs added for the analysis of the shells (methods run: r²SCAN+rVV10) used 9.3 vCPU-minutes.", "Of these, the runs added for the analysis of the band edges (methods run: r²SCAN+rVV10) used 12 vCPU-minutes.", "A calculation may also rest on runs that weren't added for it."]}}